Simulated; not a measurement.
{"formula": "NaTeCl6", "space_group": "C2/m", "property": "refractive index and optical absorption", "method": {"name": "r²SCAN+rVV10 by independent particles, moved to HSE06's gap, without excitons, local fields, phonons or spin–orbit coupling", "program": "dft", "known_error": "We have no test on magnets, and in our tests on 54 other crystals with direct gaps over 1.2 eV, it missed the refractive index measured below the gap by 3% on average."}, "notes": ["The onsets share the error of HSE06's gap. We have no test on such magnets, and in our tests on 44 magnetic insulators of 3d metals HSE06 missed the measured gap by 0.7 eV on average.", "The remaining notes are on the crystal's structure and ground state.", "r²SCAN+rVV10 can choose the wrong magnetic order, or give one to a crystal that really has none."], "caution": "Some of these results are doubtful; see the notes after them.", "structure": {"cell": {"a": 6.718, "b": 10.653, "c": 6.366, "beta": 107.65}, "sites": [["Na", "2a", 0, 0, 0], ["Te", "2d", 0, 0.5, 0.5], ["Cl", "4i", 0.2568, 0, 0.7176], ["Cl", "8j", 0.2087, 0.3362, 0.7413]], "relaxed_in": "r²SCAN+rVV10", "starting_structure": "a calculated one from the Alexandria database"}, "values": {"refractive_index_at_long_wavelengths": 2.2, "electronic_permittivity": 4.87, "refractive_index_at_589_nm": 1.95, "refractive_index_at_589_nm_by_polarisation": {"along b": 1.84, "nearly perpendicular to the ab plane": 1.87, "at 8° from a": 2.13}, "birefringence_at_long_wavelengths": 0.343, "birefringence_at_589_nm": 0.294, "abbe_number": null, "onset_of_direct_absorption_at_1_per_μm_eV": 0.97, "onset_above_band_gap_eV": 0.08, "onset_of_direct_absorption_at_10_per_μm_eV": 0.97, "direct_absorption_at_589_nm_per_μm": 6.2, "efficiency_of_an_ideal_solar_cell_0.5_μm_thick_by_direct_absorption_percent": 15.6}, "ground_state": {"method": "r²SCAN+rVV10", "program": "dft", "energy_above_hull_meV_per_atom": 68, "magnetic_order": "antiferromagnetic"}, "notes_on_the_results": {"notes": ["Every transition is moved up by 0.54 eV, which makes the least direct gap 0.97 eV, as in HSE06. The band gap in HSE06 is 0.90 eV, and without phonons nothing is absorbed between the two.", "The transition across r²SCAN+rVV10's least direct gap is weak: its Kane energy 2|p|²/m is 0.15 eV, as a mean over polarisations. No transition at that point up to 3.0 eV higher has a mean Kane energy of 1 eV.", "Up to 8 eV, the mean ε₂, smoothed by 0.1 eV, has 5 peaks, of which the lowest in energy and the most prominent are 5.1 at 1.0 eV, 6.4 at 4.4 eV, 6.5 at 6.1 eV and 8.0 at 7.1 eV.", "Light of 589 nm lies above the direct gap, so the index there is the real part of a complex one, which we haven't tested and which can change fast with the wavelength. The mean index doesn't rise from 656 nm to 486, where it is 2.19 and 2.00, so it has no Abbe number.", "The mean indices, the absorption, its onsets and the efficiency are from n and k averaged over the three principal polarisations, whose permittivities are the eigenvalues of the complex tensor. The electronic permittivity is the mean of those eigenvalues in the static limit, and so needn't be the mean index squared. At 589 nm the three polarisations have indices of 1.84, 1.89 and 2.12, and coefficients 4πk/λ of 10, 3.0 and 5.4 per μm. The principal polarisations aren't all linear here, so their indices differ from those of linear ones, which give the birefringence. Where the polarisations differ much, a real film or powder can be far from their mean, depending on its grains' size and orientation.", "Sunlight (AM1.5G) offers 52.1 mA/cm² above the band gap of 0.90 eV, of which a film 500 nm thick on a mirror, with no reflection at its front, absorbs 28.6 by direct transitions. With only the radiative loss of a perfect absorber with that gap, a film's efficiency would be 15.6%. That is as uncertain as the absorption near the edge.", "At photon energies where a polarisation has a negative ε₁ and an ε₂ under 0.05, it reflects light and hardly absorbs it, so its k counts as zero in the absorption, the onsets and the efficiency.", "The shift exceeds the gap that it corrects, so the strength of the absorption near the edge is uncertain. Where that absorption is strong, the index is uncertain too, even at long wavelengths. In a magnet one shift for all transitions is crude, and those within an ion's own shell, which colour many such crystals, are missing. Local fields would lower the index and the absorption most for light polarised perpendicular to its layers. In our tests on four layered semiconductors, that index less the one within the layers was 0.2 to 0.6 too high, so a large birefringence may be half the real one, and a small one many times too small or of the wrong sign. If p, d or f levels of Te form a band edge, spin–orbit coupling mixes them, which can brighten a weak or forbidden transition, though not one that parity forbids.", "The remaining notes are on the crystal's structure and ground state.", "Each spin is spread over several atoms or lies between them. The spin density's absolute value adds up to 1.06 μB per formula unit, and the moments within atomic spheres, without their signs, to 0.76. The state that counts as parallel spins has a net moment of 1.00 μB per formula unit.", "In r²SCAN+rVV10, a gap as narrow as this crystal's is often half the real one, or less.", "By the formula's charges, its Te has a partly filled s shell, so in the real crystal those ions may split into two valences, and have no moments. In our tests the lowest forms of BaBiO₃, SrBiO₃ and BiO₂ had two Bi sites and no moments."]}, "run_times": {"this_property": ["HSE06 single point with band energies (16 atoms, 18 k-points, bands at 9 k-points, spin-polarised): 56 s on 16 vCPUs (Intel Xeon).", "r²SCAN+rVV10 single point with independent-particle optics (16 atoms, 256 k-points, 78 empty bands, k·p interpolation between the k-points, spin-polarised): 21 min on 16 vCPUs (Intel Xeon).", "r²SCAN+rVV10 single point with independent-particle optics (16 atoms, 256 k-points, 1 k-point for the optics, 21 empty bands, spin-polarised): 2.3 min on 4 vCPUs (Intel Xeon).", "Together these used 6.0 vCPU-hours."]}}